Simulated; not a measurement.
{"material": "amorphous W₅₂Ni₃₇Al₁₁", "family": "amorphous metals", "design": {"base": "W", "second": "Ni", "second_percent": 37, "third": "Al", "third_percent": 11, "fourth": null, "fourth_percent": 0}, "nominal_atomic_percent": {"Al": 11.0, "Ni": 37.0, "W": 52.0}, "method": "One cell of this glass, which learned potentials quenched from the melt and DFT then relaxed. One cell's values scatter about the glass's. So fast a quench leaves more disorder than a real glass has, and the composition may really crystallise or unmix. VASP then calculated the cells in r²SCAN at one k-point, without spin. A cell counts as relaxed if no force is over 0.15 eV/Å. For the moduli, our DFT code relaxed the atoms of this cell further, to a tolerance of 0.01 eV/Å, in r²SCAN at one k-point, at VASP's volume and with spin treated as in VASP. No atom moved by more than 0.02 Å. Our DFT code then relaxed the atoms again under each of six strains, at ±1%. A cell gives no moduli if an atom then moves by over 0.15 Å. One k-point is coarse for a metal, so a finer mesh could move the moduli either way. The moduli are Voigt's averages, an upper bound. Neighbours are counted within the mean of their solid-angle shells, and their means are over the atoms. The mean bond length averages each kind of bond's median. The formation energy is from the elements' crystals and molecules, whose runs had their own cutoff and k-meshes, with no correction.", "check_against_measurements": {"summary": "Against measurements on amorphous metals, this method's mean error, and its root-mean-square error in a change, were: density 3% high and 9% (31 cases); Young's modulus 9% low and 17% (58 cases, and 2 with no value). Over amorphous materials of all sorts, they were 1% high and 2% for 50 bond lengths, and 1% high and 13% for 53 coordination numbers. No formation energy or thermal conductivity was compared. Magnetisations were compared almost only for alloys rich in Fe, Co and Ni. The spins start parallel, so a dilute alloy can keep a moment here and really be no ferromagnet, as Co₄₅Y₅₅ did, with 0.12 T. Moduli for which DFT relaxed the atoms under strain, as here, weren't compared with measurements. In those that were, a learned potential proposed how the atoms shift, which relaxes them less fully, and so gives stiffer values. So this record's method is probably further below measured moduli, on average, than that comparison shows.", "properties": {"density": {"bar": "missed, with an error in a change of 9%, against a bar of 5.5% and 80% for predicting no change", "least_change_taken_as_resolved": "10%"}, "Young's modulus": {"bar": "unchecked", "least_change_taken_as_resolved": "22%"}}}, "atoms_in_the_cell": {"Al": 10, "Ni": 36, "W": 51}, "density_g_per_cm3": 14.428, "youngs_modulus_gpa": 163.408, "mean_coordination": 12.206, "mean_bond_length_angstrom": 2.702, "formation_energy_ev_per_atom": 0.165, "bulk_modulus_gpa": 242.304, "shear_modulus_gpa": 58.882, "failures": [], "structure_from_the_learned_potential": {"cubic_cell_side_angstrom": 11.075, "positions_angstrom": {"Al": [[3.791, 7.806, 6.155], [7.347, 9.317, 5.727], [1.158, 10.859, 7.21], [5.684, 1.231, 0.831], [5.325, 10.786, 5.122], [4.351, 7.06, 3.469], [1.244, 4.355, 6.878], [5.673, 5.368, 9.5], [9.548, 5.012, 0.867], [1.424, 5.93, 8.707]], "Ni": [[1.595, 10.656, 2.783], [8.457, 7.301, 0.859], [1.965, 9.182, 5.791], [8.189, 6.347, 9.614], [10.166, 6.744, 7.798], [2.092, 7.009, 3.995], [4.331, 0.565, 9.611], [6.552, 10.681, 7.449], [3.8, 6.683, 9.085], [5.145, 4.252, 5.48], [4.643, 8.778, 1.523], [0.499, 5.185, 10.808], [0.323, 11.038, 4.933], [8.586, 0.091, 8.989], [10.231, 2.963, 10.791], [10.694, 9.794, 8.877], [9.848, 2.081, 2.006], [1.193, 3.485, 9.111], [5.853, 4.943, 3.172], [6.187, 3.81, 7.735], [10.683, 9.028, 6.556], [2.284, 8.357, 2.008], [10.673, 6.366, 3.732], [7.347, 0.942, 5.564], [1.968, 10.974, 9.495], [9.19, 10.272, 4.674], [6.416, 7.263, 2.241], [5.919, 8.958, 3.806], [4.757, 2.976, 9.605], [3.458, 9.338, 3.871], [1.625, 5.841, 1.924], [2.988, 4.688, 10.382], [5.222, 6.055, 7.067], [4.937, 10.96, 2.742], [9.932, 4.011, 3.239], [3.079, 5.535, 5.688]], "W": [[1.656, 8.482, 8.331], [9.159, 9.603, 10.932], [0.859, 6.845, 6.078], [10.023, 10.597, 2.25], [8.403, 1.066, 0.283], [8.536, 8.449, 3.146], [2.713, 2.142, 10.721], [4.253, 6.322, 0.851], [6.903, 5.375, 0.775], [7.492, 3.612, 4.934], [8.486, 2.57, 7.353], [6.659, 1.574, 9.092], [9.812, 4.745, 5.79], [6.267, 7.804, 10.616], [7.526, 3.148, 2.04], [0.618, 0.958, 0.707], [2.706, 1.838, 7.814], [1.995, 7.18, 10.897], [0.176, 2.152, 6.538], [9.948, 4.325, 8.67], [6.619, 6.683, 5.02], [9.494, 1.859, 4.537], [5.134, 1.816, 6.75], [6.412, 10.21, 9.979], [6.946, 9.723, 1.444], [3.763, 9.03, 9.96], [7.772, 3.656, 10.063], [7.804, 5.563, 7.284], [4.822, 3.75, 0.943], [2.821, 0.451, 5.052], [3.422, 4.426, 3.15], [7.592, 0.646, 3.049], [10.395, 7.332, 10.133], [2.986, 2.939, 5.375], [10.833, 7.674, 1.64], [3.206, 1.857, 2.307], [5.422, 2.303, 3.734], [0.903, 1.948, 3.547], [8.306, 5.797, 3.224], [1.021, 3.522, 1.439], [0.891, 9.532, 0.125], [5.84, 8.182, 8.024], [1.041, 4.523, 4.317], [3.696, 4.303, 7.839], [9.082, 7.373, 5.57], [0.228, 8.799, 3.978], [10.86, 1.309, 9.092], [3.251, 10.697, 0.832], [9.501, 0.129, 6.842], [8.41, 8.669, 8.22], [3.864, 10.253, 7.539]]}}, "structure_relaxed_by_dft": {"cubic_cell_side_angstrom": 11.061, "positions_angstrom": {"Al": [[4.165, 8.035, 5.937], [7.308, 9.216, 5.728], [1.185, 10.912, 7.197], [5.672, 1.09, 0.878], [5.333, 10.714, 5.115], [4.357, 6.93, 3.512], [1.23, 4.386, 6.831], [5.659, 5.36, 9.432], [9.505, 4.993, 0.76], [1.425, 5.949, 8.651]], "Ni": [[1.548, 10.598, 2.778], [8.422, 7.261, 0.832], [2.049, 9.116, 5.919], [8.086, 6.394, 9.579], [10.227, 6.69, 7.749], [2.056, 6.965, 3.868], [4.306, 0.568, 9.741], [6.558, 10.644, 7.432], [3.776, 6.714, 9.108], [5.105, 4.237, 5.446], [4.617, 8.678, 1.521], [0.506, 5.122, 10.743], [0.344, 11.045, 4.992], [8.569, 0.098, 8.972], [10.183, 2.923, 10.781], [10.709, 9.88, 8.914], [9.804, 2.038, 2.007], [1.217, 3.515, 9.052], [5.841, 4.856, 3.116], [6.152, 3.826, 7.674], [10.725, 9.067, 6.639], [2.245, 8.368, 1.951], [10.615, 6.318, 3.665], [7.323, 0.914, 5.554], [1.976, 10.971, 9.502], [9.173, 10.244, 4.651], [6.393, 7.184, 2.246], [5.854, 8.819, 3.848], [4.653, 2.976, 9.507], [3.393, 9.251, 3.835], [1.595, 5.835, 1.869], [2.964, 4.695, 10.332], [5.217, 6.077, 7.015], [4.924, 10.846, 2.775], [9.912, 3.991, 3.178], [3.108, 5.637, 5.601]], "W": [[1.658, 8.528, 8.413], [9.12, 9.565, 10.89], [0.845, 6.863, 5.951], [9.957, 10.546, 2.182], [8.353, 1.14, 0.206], [8.464, 8.372, 3.197], [2.655, 2.154, 10.743], [4.184, 6.183, 0.936], [6.849, 5.3, 0.732], [7.495, 3.556, 4.905], [8.438, 2.551, 7.309], [6.556, 1.54, 9.081], [9.772, 4.786, 5.722], [6.189, 7.727, 10.69], [7.478, 3.07, 1.94], [0.591, 0.971, 0.726], [2.743, 1.86, 7.846], [1.952, 7.14, 10.867], [0.021, 2.235, 6.662], [9.944, 4.362, 8.656], [6.685, 6.516, 4.999], [9.486, 1.827, 4.504], [5.166, 1.829, 6.667], [6.426, 10.182, 9.993], [6.986, 9.645, 1.459], [3.812, 9.074, 9.898], [7.775, 3.626, 9.928], [7.826, 5.555, 7.271], [4.799, 3.619, 0.897], [2.853, 0.403, 4.984], [3.396, 4.357, 3.175], [7.579, 0.63, 3.063], [10.38, 7.319, 10.101], [2.957, 2.921, 5.392], [10.81, 7.668, 1.656], [3.194, 1.801, 2.322], [5.434, 2.25, 3.722], [0.919, 1.919, 3.528], [8.284, 5.734, 3.09], [0.961, 3.528, 1.46], [0.86, 9.542, 0.144], [5.913, 8.134, 8.08], [1.029, 4.468, 4.305], [3.667, 4.371, 7.793], [9.188, 7.417, 5.569], [0.232, 8.795, 4.027], [10.947, 1.33, 9.102], [3.218, 10.624, 0.857], [9.464, 0.14, 6.821], [8.493, 8.649, 8.171], [3.885, 10.377, 7.519]]}}, "run_times": ["tight r²SCAN relaxation in our DFT code, 5 runs (96 to 103 atoms): 30 to 87 s each on 16 vCPUs (AMD EPYC, Intel Xeon).", "r²SCAN relaxations in our DFT code at a strain of each sign, 17 runs (96 to 103 atoms): 77 to 390 s each on 16 vCPUs (AMD EPYC, Intel Xeon)."]}